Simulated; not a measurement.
{"formula": "BaFe4Sb2O12", "space_group": "I4/m", "property": "band gap and magnetic moments under pressure", "method": {"name": "r²SCAN+U (U = 2.5 eV on Fe), from cells of slightly less and more volume with the shape and atoms relaxed, at 0 K", "program": "dft", "known_error": "In our tests of r²SCAN on nine mostly stiff crystals without moments, the gap's dE/d ln V was on average 1.0 eV from the measured one and its dE/dP 7 meV per GPa, though a soft crystal's error per GPa can be many times that, and those tests say nothing of a magnet's slopes."}, "notes": ["The slopes leave out spin–orbit coupling, which can change them.", "The remaining notes are on the crystal's structure and ground state.", "In our tests on oxides, the gap in r²SCAN with a U missed measured ones by 0.5 eV on average, and was about as often too wide as too narrow.", "r²SCAN+U can choose the wrong magnetic order, or give one to a crystal that really has none."], "caution": "Some of these results are doubtful; see the notes after them.", "structure": {"cell": {"a": 10.194, "c": 9.174}, "sites": [["Ba", "4e", 0, 0, 0.2219], ["Fe", "16i", 0.1482, 0.3374, 0.1657], ["Sb", "8h", 0.1684, 0.652, 0], ["O", "8h", 0.1535, 0.1965, 0], ["O", "8h", 0.1585, 0.4609, 0], ["O", "16i", 0.0427, 0.67, 0.165], ["O", "16i", 0.1523, 0.2011, 0.3371]], "relaxed_in": "r²SCAN+U (U = 2.5 eV on Fe)", "starting_structure": "a guess, made by putting other elements into another crystal's structure, and relaxing or resizing it with learned potentials"}, "values": {"gap_slope_with_pressure_meV_per_GPa": -5.6, "gap_slope_with_log_volume_eV": 0.77, "least_direct_gap_slope_with_log_volume_eV": 0.77, "log_moment_slope_with_log_volume": 0.08, "hydrostatic_bulk_modulus_GPa": 136}, "ground_state": {"method": "r²SCAN+U", "program": "dft", "energy_above_hull_meV_per_atom": 11, "band_gap_eV": 2.6, "band_gap_with_spin_orbit_eV": 2.59, "magnetic_order": "antiferromagnetic"}, "notes_on_the_results": {"notes": ["With 2% less and more volume (steps of 0.02 in ln V), and the shape and atoms relaxed, in the same magnetic order, the pressure changes by +2.84 and −2.60 GPa, which is a bulk modulus of 136 GPa. Each 1% of volume changes a by 0.40% and c by 0.20%.", "The r²SCAN+U gap changes by −16 meV when squeezed and by +15 meV when stretched, so dE/d ln V is 0.77 eV and dE/dP is −5.6 meV per GPa.", "The gap stays direct, so the least direct gap has nearly the same slope.", "The integral of the spin density's size, which is 0.95 μB per atom, changes by −0.16% when squeezed and by +0.15% when stretched, so d ln m/d ln V is 0.08.", "In this method a strain lowers the structure's energy, so it is mechanically unstable, and these results are for it with its symmetry kept.", "A slope of under 1 eV in the volume is within the method's error, so even its sign is unsure."]}, "run_times": {"this_property": ["r²SCAN+U relaxation in a fixed cell, 5 runs (38 atoms, 96 k-points, spin-polarised): from 74 s (2 steps) to 2.3 min (5 steps) on 16 vCPUs (AMD EPYC), summing to 8.6 min.", "r²SCAN+U single point with band energies, 3 runs (38 atoms, 96 k-points, bands at 32 k-points, spin-polarised): 71 s each on 16 vCPUs (AMD EPYC), summing to 3.5 min.", "Together these used 3.2 vCPU-hours."]}}